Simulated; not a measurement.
{"formula": "RhAs2", "space_group": "P2_1/c", "property": "point defect", "of": {"defect": "Te on As's site", "site": ["As", "4e", 0.3434, 0.6274, 0.1311]}, "method": {"name": "r²SCAN supercell at one k-point, searched from several starting structures in PBEsol, corrected for its size, and set against HSE06's band edges", "program": "VASP 6.6.1, with our DFT code for the band edges and the permittivity, and pydefect 0.10.1 for the correction", "known_error": "Twenty donors' levels were 0.15 eV from measured ones on average, but the seven deeper than 0.1 eV were 0.4 off and the worst 1.4; formation energies were 0.5 eV off for Schottky and Frenkel pairs, nearly all in halides, and a like calculation of neutral oxygen vacancies was 0.8 eV off."}, "notes": ["Only the nearest neighbours are listed, so longer bonds may be left out."], "caution": "Some of these results are doubtful; see the notes after them.", "values": {"host_band_gap_eV": 0.72, "stable_charges": [1, 0], "further_charges_may_be_stable": true, "transition_levels": [{"charges": "+1/0", "above_valence_band_eV": 0.71, "below_conduction_band_eV": 0.01, "kind": "shallow donor"}], "formation_energy_with_fermi_level_at_valence_band_top_eV": {"+1": 0.04, "0": 0.75}, "formation_energy_with_fermi_level_in_mid_gap_eV": 0.4, "growth_for_these_energies": {"favours_the_defect": "most", "chemical_potentials_from_elements_at_0_K_eV": {"Te": -0.26, "As": -0.27}, "in_equilibrium_with": ["solid RhAsTe (structure by analogy)"]}}, "structure": {"cell": {"a": 6.092, "b": 6.106, "c": 6.178, "beta": 114.17}, "sites": [["Rh", "4e", 0.2278, 0.0009, 0.2114], ["As", "4e", 0.1614, 0.1291, 0.8182], ["As", "4e", 0.3434, 0.6274, 0.1311]], "relaxed_in": "r²SCAN", "starting_structure": "a calculated one from the Materials Project"}, "ground_state": {"method": "r²SCAN", "program": "our DFT code", "energy_above_hull_meV_per_atom": 0, "magnetic_order": "none"}, "notes_on_the_results": {"notes": ["Charges from +1 to −1 were calculated, in a supercell of 72 atoms whose images lie 11.3 Å apart. There, at one mean-value k-point, away from Γ, VASP relaxed nine defect structures with PBEsol, and then, with r²SCAN, the best at each charge that the defect held. A relaxation stops, often at its first step in the second functional, once it is predicted to gain under 4 meV more in the first or 8 meV in the second, and that gain is counted. One that runs out of steps may have up to 50 meV left. The size correction (after Kumagai and Oba) uses a static permittivity of 28 to 30 by axis, from our DFT code's perturbation theory with r²SCAN. That functional gives this crystal a direct gap of only 0.54 eV, so the permittivity is a rough one, from a coarse k-mesh that avoids the points of high symmetry. Of two sites it is on the one that is lowest at a charge of +1, by 0.30 eV in PBEsol. Its other charges were started only there, and on another site its levels may differ.", "Aligned by the mean electrostatic potential, HSE06's valence-band top lies 0.19 eV below r²SCAN's, and its conduction-band bottom 0.11 eV above r²SCAN's, whose gap is 0.43 eV with the supercell's settings. Unless it is said below, a deep level stays put while those edges move, so its depth changes by that edge's shift.", "The level (+1/0) is shallow: no deeper state of its electron was found by a search that began in PBEsol, and a hydrogen-like model with a calculated band mass of 0.85 free-electron masses binds it by roughly 0.014 eV.", "At a charge of +1, it has 3 Rh at 2.57 Å and 1 As at 2.61 Å, where As had 1 As at 2.46 Å and 3 Rh at 2.51 Å.", "This method can miss carriers that trap themselves on low-spin Co in its oxides, so it may miss one on Rh here, and a shallow level may in truth be deep. At a charge of −1 the extra electrons spread widely from each of the search's usual starting structures that settled in PBEsol, whose conduction band lies too low. So four distorted starting structures were relaxed again at a k-point where that band lies 0.11 eV higher. None gave a settled structure with those electrons localised in the gap. A DX centre isn't ruled out.", "The remaining notes are on the crystal's structure and ground state.", "An estimate puts this formula's other structure higher. It rests on a stored DFT result in ABINIT's r²SCAN, shifted by a fit to the scale of our DFT code's r²SCAN. Only the shift depends on a structure that a learned potential relaxed.", "In r²SCAN, a gap as narrow as this crystal's is often half the real one, or less."]}, "run_times": {"this_property": ["Our DFT code, r²SCAN single point (12 atoms, 48 k-points): 6 s on 4 vCPUs (AMD EPYC).", "Our DFT code, HSE06 single point with band energies (12 atoms, 72 k-points, bands at 7 k-points): 2.9 min on 16 vCPUs (AMD EPYC).", "Our DFT code, r²SCAN single point with band energies (12 atoms, 96 k-points, bands at 4 k-points): 9 s on 4 vCPUs (AMD EPYC).", "Our DFT code, r²SCAN DFPT permittivity and Born charges with their ground state (12 atoms, 40 k-points): 3.3 min on 16 vCPUs (AMD EPYC).", "Our DFT code, r²SCAN DFPT Γ-point phonons with their ground state (12 atoms, 40 k-points): 11 min on 16 vCPUs (AMD EPYC).", "pydefect, finite-size charge corrections, 8 runs: 2 to 3 s each on 4 vCPUs (AMD EPYC), summing to 22 s.", "Its runs, timed or not, include those on the perfect crystal, and any on an element, but not those behind its hull of competing phases."]}}